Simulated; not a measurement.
{"formula": "Sc5Ga2Ge", "space_group": "I4/mcm", "property": "electric field gradients and quadrupole couplings", "method": {"name": "r²SCAN", "program": "dft", "known_error": "In our tests on 74 crystals, none a known magnet or with a U, 83 quadrupole couplings lay typically 10% from the measured ones, but small ones can be far off, and in four salts with nearly degenerate d orbitals Fe's Mössbauer splittings were mostly 1.6 to 3 times too large."}, "notes": ["The gradients are for atoms at rest. Vzz is the tensor's principal value of largest size. A coupling is the size of eQVzz/h, for the isotope's tabulated quadrupole moment Q (Stone, IAEA, INDC(NDS)-0833, 2021). A site's number counts its element's sites in the structure's order.", "The gradients are those of the magnetic state, whose order, uneven filling of the orbitals or slight distortion can give a site a gradient or an asymmetry that the structure's symmetry forbids. Where it makes a site's atoms differ, the largest is given. An NQR line leaves out the hyperfine field of that order, which would split it."], "caution": "Some of these results are doubtful; see the notes after them.", "values": {"sites": {"Sc1": {"Vzz_1e21_V_per_m2": 6.04, "asymmetry": 0.0, "isotope": "45Sc", "quadrupole_coupling_size_MHz": 32.1, "highest_NQR_line_MHz": 6.88}, "Sc2": {"Vzz_1e21_V_per_m2": -1.3, "asymmetry": 0.17, "isotope": "45Sc", "quadrupole_coupling_size_MHz": 6.9, "highest_NQR_line_MHz": 1.47}, "Ga": {"Vzz_1e21_V_per_m2": 4.45, "asymmetry": 0.96, "Vzz_axis": "at right angles to c (towards a neighbouring Ga)", "isotope": "69Ga", "quadrupole_coupling_size_MHz": 18.4, "highest_NQR_line_MHz": 10.5}, "Ge": {"Vzz_1e21_V_per_m2": 1.64, "asymmetry": 0.0, "isotope": "73Ge", "quadrupole_coupling_size_MHz": 7.75, "highest_NQR_line_MHz": 1.29}}}, "structure": {"cell": {"a": 7.209, "c": 12.589}, "sites": [["Sc", "4c", 0, 0, 0], ["Sc", "16l", 0.1638, 0.6638, 0.1483], ["Ga", "8h", 0.3701, 0.8701, 0], ["Ge", "4a", 0, 0, 0.25]], "relaxed_in": "r²SCAN", "starting_structure": "a calculated one from the Alexandria database"}, "ground_state": {"method": "r²SCAN", "program": "dft", "energy_above_hull_meV_per_atom": 40, "magnetic_order": "ferromagnetic", "kind_of_order_is_decided_in_this_method": false}, "notes_on_the_results": {"notes": ["By Löwdin's projections, Ga's p orbital along the axis of Vzz holds 0.83 electrons, and the two across it 1.04 each on average. These counts move charge from anions to cations, so they compare only between sites with like neighbours, and to about 0.03 electron. In our tests such counts followed large changes of a gradient, but not always those of about 10%.", "At Sc1, Sc2 and Ge, a coarser mesh of k-points may change the gradient by up to a quarter, or by 0.04 × 10²¹ V/m² where it is small.", "Where the asymmetry is near 1, Vzz's sign and axis say little.", "The remaining notes are on the crystal's structure and ground state.", "The magnetic order is undecided, since the lowest states are too close to rank with confidence. DFT often gives a metal weak moments that the real one lacks, so this one's may not be real."]}, "run_times": {"this_property": ["r²SCAN single point with electric field gradients, 2 runs (16 atoms, spin-polarised): 37 s (288 k-points) and 51 s (600 k-points) on 16 vCPUs (AMD EPYC).", "r²SCAN single point (16 atoms, 288 k-points, spin-polarised): 42 s on 16 vCPUs (AMD EPYC).", "Together these used 35 vCPU-minutes."]}}